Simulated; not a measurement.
{"formula": "PdSnS", "space_group": "Pca2_1", "property": "infrared spectrum", "method": {"name": "r²SCAN, from the harmonic vibrations at Γ and the Born charges", "program": "dft", "known_error": "In our tests of r²SCAN on 200 measured infrared and Raman lines of 41 crystals, half of the frequencies were within 1.6% and nine in ten within 7%, soft ones worst, but no intensity was compared with a measurement."}, "notes": ["By symmetry, the optical modes are 9A2, seen in Raman spectra alone; and 8A1 + 8B1 + 8B2, seen in both Raman and infrared spectra.", "Only a few kinds of bond are examined in naming a mode's motion, so it may also stretch others.", "The lines are at their harmonic, transverse frequencies. Stability away from Γ wasn't calculated. Intensities are areas, averaged over directions and for a mole of the formula as it's written. A relative one has the largest as 100, and is null where symmetry forbids the line. Brackets give the direction of the field that is absorbed. Only the main shares of the kinetic energy are given.", "The values leave out spin–orbit coupling."], "caution": "Some of these results are doubtful; see the notes after them.", "structure": {"cell": {"a": 6.181, "b": 6.186, "c": 6.15}, "sites": [["Pd", "4a", 0.0062, 0.2346, 0], ["Sn", "4a", 0.1128, 0.6354, 0.1096], ["S", "4a", 0.1228, 0.1299, 0.3764]], "relaxed_in": "r²SCAN", "starting_structure": "a calculated one from the Open Quantum Materials Database"}, "values": {"infrared_active_lines": 24, "strongest_line_cm-1": null}, "ground_state": {"method": "r²SCAN", "program": "dft", "energy_above_hull_meV_per_atom": 0, "magnetic_order": "none"}, "notes_on_the_results": {"notes": ["In r²SCAN the gap is only 0.18 eV, under the 0.3 eV that we ask of an infrared spectrum. So the spectrum's numbers are only as calculated, and none but the number of lines counts as a value.", "The second strongest line, at 161 cm⁻¹, is 82% as strong as the strongest, so a small error could make them change places.", "The Born charges, as means over directions and each element's atoms, are −1.77 for Pd, 3.83 for Sn and −2.06 for S. A line's dipole needn't follow from the mean Born charges, since their principal values run from −2.66 to −1.05 for Pd and from −2.58 to −1.32 for S.", "The remaining notes are on the crystal's structure and ground state.", "In r²SCAN, a gap as narrow as this crystal's is often half the real one, or less."]}, "run_times": {"this_property": ["r²SCAN DFPT Γ-point phonons, permittivity and Born charges with their ground state (12 atoms, 144 k-points, 900-point k-mesh for the density and further k-points of its own for the field's response): 2.8 min on 16 vCPUs (AMD EPYC)."]}}